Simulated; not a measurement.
{"formula": "SrSnS2", "space_group": "Pmn2_1", "property": "orbital make-up of the electronic states", "method": {"name": "r²SCAN+rVV10, with Löwdin's projections of the states", "program": "our DFT code", "known_error": "In our tests on 61 crystals, our DFT code and VASP agreed within 0.05 eV on a centre and 1 point on a share nine times in ten, but another choice of orbitals often changes a share by 10 to 60% of itself, and typically moves a centre by 0.1 eV, or by 0.3 for an early metal's d and 0.7 for a metal's p."}, "notes": ["Our DFT code projects the states on free atoms' orbitals, made orthogonal by Löwdin's method, and our own script averages over energy, so counts and shares are approximate.", "A shell's centre is the mean energy of the middle 80% of its filled states, over all its element's atoms, and its marks are the means around their 10% and 90% points. Its count includes its share of the bonds, so a formally empty shell has one too.", "Energies are from the valence-band top, and states are counted down to −17 eV. A shell may have gaps between its marks, so its centre is a mean and needn't be a level. Weight in a distant band can pull a mark far out, and the centre too.", "The shares of the highest filled and the lowest empty state are means over any states that are degenerate with them. Those within 0.3 eV can differ, since a flatter band nearby can outweigh that state.", "The rest of the states lies in shells that aren't named, such as most elements' outer s, or in no orbital, as between the atoms. Most metals' empty p shells aren't projected on, so their neighbours' counts and shares take in part of that weight.", "The empty d shell of Sr is projected on for the shares, and not for the counts.", "The d shell of Sr is wide enough to take in part of the neighbours' states, so its weight in the filled states can be too high.", "These states are calculated without spin–orbit coupling, which would split Sn 5p."], "caution": "The crystal's structure or ground state is in some doubt; see the notes after the results.", "structure": {"cell": {"a": 4.156, "b": 11.853, "c": 4.254}, "sites": [["Sr", "2a", 0, 0.13, 0], ["Sn", "2a", 0, 0.6248, -0.0133], ["S", "2a", 0, 0.3798, 0.9012], ["S", "2a", 0, 0.8746, 0.0031]], "relaxed_in": "r²SCAN+rVV10", "starting_structure": "a calculated one from the Open Quantum Materials Database"}, "values": {"filled_shells": {"Sn 5s": {"electrons_per_atom": 1.9, "centre_eV": -5.83, "lower_mark_eV": -9.1, "upper_mark_eV": -1.0}, "Sn 5p": {"electrons_per_atom": 1.7, "centre_eV": null, "lower_mark_eV": null, "upper_mark_eV": -1.6}, "S 3p": {"electrons_per_atom": 5.0, "centre_eV": -3.01, "lower_mark_eV": -5.1, "upper_mark_eV": -1.6}}, "shares_within_0.3_eV_of_the_valence_band_top_percent": {"S 3p": 51, "Sn 5s": 33, "Sn 5p": 8, "Sr 4d": 4, "the rest": 4}, "shares_within_0.3_eV_of_the_conduction_band_bottom_percent": {"Sn 5p": 70, "S 3p": 8, "Sr 4d": 2, "Sn 5s": 2, "the rest": 18}, "shares_of_the_highest_filled_state_percent": {"S 3p": 52, "Sn 5s": 37, "Sr 4d": 4, "Sn 5p": 3, "the rest": 5}, "shares_of_the_lowest_empty_state_percent": {"Sn 5p": 73, "S 3p": 7, "Sr 4d": 1, "the rest": 19}}, "ground_state": {"method": "r²SCAN+rVV10", "program": "our DFT code", "energy_above_hull_meV_per_atom": 65, "magnetic_order": "none"}, "notes_on_the_results": {"notes": ["Part of Sn 5p lies far down, among the s bands, which pull its lower mark down to −12.8 eV, and can pull its centre too, which comes out at −4.61 eV, so neither is given as a value.", "The remaining notes are on the crystal's structure and ground state.", "The crystal lies 65 meV per atom above another structure of this formula, one built by analogy with a form of BaSnS₂, in space group P2_1/c.", "At its size, the gap in r²SCAN+rVV10 is typically 20 to 40% too narrow, by our tests, and can be under half the real one."]}, "run_times": {"this_property": ["Our DFT code, r²SCAN+rVV10 single point with density of states, 2 runs (8 atoms, 147 k-points, 845-point k-mesh for the density of states): 22 to 26 s each on 16 vCPUs (AMD EPYC).", "Of these, the runs added for the analysis of the shells (methods run: r²SCAN+rVV10) used 6.9 vCPU-minutes.", "Of these, the runs added for the analysis of the band edges (methods run: r²SCAN+rVV10) used 5.9 vCPU-minutes.", "A calculation may also rest on runs that weren't added for it."]}}